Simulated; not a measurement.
{"formula": "KBeCl3", "space_group": "C2/m", "property": "spin–orbit splittings at the band edges", "method": {"name": "r²SCAN with spin–orbit coupling", "program": "dft", "known_error": "In our tests on 11 semiconductors with no atom heavier than tellurium, r²SCAN's split-off energies were typically 5% under the measured ones (in Carrier and Wei, arXiv:cond-mat/0403409), while its gaps are usually too narrow, and its spin splittings have had only one test against measurement (Sakano et al., arXiv:1205.3005)."}, "notes": ["The bands, and so the gap, were made self-consistent with spin–orbit coupling, with no atom moved.", "The crystal has an inversion, which with time reversal keeps every level twofold, so no band's spins are split.", "Coordinates of k are in the reciprocal axes of the conventional cell.", "The remaining notes are on the crystal's structure and ground state.", "The gap of a halide in r²SCAN+rVV10 is typically 25 to 35% too narrow, by our tests."], "caution": "The crystal's structure or ground state is in some doubt; see the notes after the results.", "structure": {"cell": {"a": 10.739, "b": 8.68, "c": 5.028, "beta": 92.1}, "sites": [["K", "4i", 0.1809, 0, 0.7346], ["Be", "4g", 0, 0.3414, 0], ["Cl", "4i", 0.3988, 0, 0.2132], ["Cl", "8j", 0.1136, 0.2156, 0.23]], "relaxed_in": "r²SCAN+rVV10", "starting_structure": "a calculated one from the Alexandria database"}, "values": {"r²SCAN_gap_without_the_coupling_eV": 6.61, "r²SCAN_gap_with_the_coupling_eV": 6.6, "valence_top_at": "near k = (0.01, 0.43, −0.49)", "conduction_bottom_at": "Γ", "valence_spin_splitting_meV": 0, "valence_spin_splitting_coefficient_α_eV_Å": 0, "conduction_spin_splitting_meV": 0, "conduction_spin_splitting_coefficient_α_eV_Å": 0}, "ground_state": {"method": "r²SCAN+rVV10", "program": "dft", "energy_above_hull_meV_per_atom": 0, "magnetic_order": "none"}, "notes_on_the_results": {"notes": ["Without the coupling, neither edge is a threefold level that lies clear of the other bands, so no split-off energy is given.", "The remaining notes are on the crystal's structure and ground state.", "Learned potentials relaxed some other structures of this formula and put them higher, and DFT didn't calculate them, so one may still be lower."]}, "run_times": {"this_property": ["r²SCAN single point, 2 runs (10 atoms): 5 s (48 k-points) and 11 s (180 k-points) on 4 vCPUs (Intel Xeon).", "r²SCAN single point with band energies (10 atoms, 48 k-points, bands at 88 k-points): 8 s on 16 vCPUs (Intel Xeon).", "r²SCAN single point with band energies (10 atoms, 48 k-points, bands at 32 k-points): 10 s on 4 vCPUs (Intel Xeon).", "r²SCAN+SOC single point with band energies (10 atoms, 48 k-points, with a search for the band edges over many further k-points): 11 s on 16 vCPUs (Intel Xeon).", "Together these used 6.8 vCPU-minutes."]}}